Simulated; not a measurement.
{"property": "XPS core-level shifts at a defect", "host": "monoclinic ZrO₂", "formula": "ZrO2", "space_group": "P2_1/c", "defect": "an interstitial H next to an interstitial H", "symbol": "H_i–H_i(0)", "charge": 0, "series": ["Core-level shifts of the host's atoms around an interstitial guest next to an interstitial H in monoclinic ZrO₂"], "method": "Every value is calculated by DFT, and not measured, in the plane-wave PAW program VASP 6.6.1. The cell has 144 sites, on a lattice from r²SCAN in our DFT code, with one mean-value k-point, a cutoff of 410 eV and the PAW files H, O and Zr_sv. The start is the lowest state of this charge in an earlier search of many sites, shapes and spins, in r²SCAN and HSE06. Its relaxation is in the meta-GGA r²SCAN, as a closed shell. That state's bonds, charges and core levels are used to choose at most three atoms, within 5.5 Å of the defect. On that structure, r²SCAN, the screened hybrid HSE06 and the GGA PBEsol give each one's binding energy as the difference of two total energies (ΔSCF), without and with a whole core hole. Its electron leaves the cell, the valence electrons relax, and the atoms and the other core electrons are held. The hole has no spin, and there is no spin–orbit coupling. Such an energy holds a constant of the PAW file, so only its shift is given, from a reference in the same supercell. Our own code aligns each cell with the perfect one by its far atoms' core levels, and takes out the potential of a charged defect's images, as Kumagai and Oba's point charges (Phys. Rev. B 89, 195205) in the crystal's calculated static permittivity. Bader charges are from critic2, with the smooth valence density summed in the whole density's basins, so they can differ from all-electron ones. The warm-ups start from neutral atoms' density, which in a charged cell draws a harmless warning from VASP's mixer (BRMIX).", "definitions": "A positive shift is to a higher binding energy. It's that between two peaks of one sample, with one Fermi level, in the limit of few defects. A defect that moves the Fermi level also moves all the peaks together, which isn't counted. A charged defect's own potential is counted, with no screening by free carriers or by a nearby defect of the other sign. The initial-state part is from the Kohn–Sham core level in the ground state, and the screening part is the rest, which is negative where the electrons screen the hole better than at the reference. The final state is the one that an SCF with a closed shell reached, and there are no satellites, widths or intensities. Few atoms lie beside a dilute defect, so a shift doesn't show that its peak could be seen. A small v is a vacancy.", "lab_check": "This method missed its lab check, whose mark was a mean miss of 25%. On 36 shifts of a host's atom with one or two known bonds changed, r²SCAN's mean miss was 0.63 eV, or 56% of the measured shifts' mean size (59% in HSE06 and 52% in PBEsol). Of the 34 that were measured at 0.3 eV or more, it gave 33 the right sign and 1 almost no shift, but it gave the smaller shift of Si–H in silicon the wrong sign. All are lines of O, C, Si, Ge or As, so no metal's line was checked, and none was measured at a lone defect in a bulk crystal. They are of the same bond at a surface, at an interface or in a film, where its strain, screening and charge differ. Our shift was too large in 13 of the 14 where our defect was charged (mostly O–H), and too small in 15 of the 22 where it was neutral. On 6 shifts between two forms of a guest, mostly in heavily doped or implanted samples, r²SCAN's mean miss was 2.55 eV (89%), with every sign right. Most of that miss is from two shifts in SiO₂ between forms of opposite charge, which it made about 2.5 times too large.", "known_error": "In our tests in r²SCAN, a cell about twice as large moved 35 shifts at 16 charged defects by a mean 0.02 eV (1.5% of their mean size) and at most 0.08, and 12 shifts at 6 neutral ones by a mean 0.04 eV (6%) and at most 0.15, at a deep defect in silicon. A cutoff of 600 eV with harder PAW files for the light elements moved 20 shifts by a mean 0.01 eV (0.7%). Like atoms' core levels in the perfect cells differ by up to 0.04 eV, and mostly by under 0.01, so a shift of under 0.1 eV means little. Searching 61 defects again, with three times the random moves, found a lower state at 7 of their 183 stable charges (4%).", "notes": ["H has no core level."], "lines": [{"line": "Zr 3d", "atom": "Zr7", "which": "the Zr whose bonds the defect changes most, or one of several such, which is on or near a site of its own, 2.1 Å from the nearest part of the defect", "neighbours_in_r²SCAN": "2 H at 2.06 to 2.11 Å and 7 O at 2.09 to 2.27 Å", "Bader_charge_in_r²SCAN_e": 2.64, "against": "the line of Zr in the perfect crystal", "shift_eV": {"r²SCAN": -0.01, "HSE06": -0.02, "PBEsol": -0.03}, "agreement_between_methods": "The three methods agree that it's within 0.1 eV of zero. They span 0.02 eV.", "parts_in_r²SCAN_eV": {"initial_state": 0.05, "screening": -0.06}, "alignment_and_images_included_in_r²SCAN_eV": 0.03, "reference_sites_in_r²SCAN": [{"neighbours": "7 O at 2.05 to 2.27 Å", "Bader_charge_e": 2.66}]}, {"line": "O 1s", "atom": "O3", "which": "of the O at and around the defect, the one with the largest initial-state shift, which is on or near a site of its own, 1.9 Å from the nearest part of the defect", "neighbours_in_r²SCAN": "3 Zr at 2.04 to 2.19 Å", "Bader_charge_in_r²SCAN_e": -1.3, "against": "the line of O on the same kind of site in the perfect crystal", "shift_eV": {"r²SCAN": -0.13, "HSE06": -0.13, "PBEsol": -0.12}, "shift_from_the_mean_line_of_all_its_sites_eV": {"r²SCAN": -0.36, "HSE06": -0.38, "PBEsol": -0.34}, "agreement_between_methods": "The three methods agree on the sign. They span 0.01 eV, or 8% of their mean size.", "parts_in_r²SCAN_eV": {"initial_state": -0.08, "screening": -0.05}, "alignment_and_images_included_in_r²SCAN_eV": 0.03, "reference_sites_in_r²SCAN": [{"share": 0.5, "neighbours": "4 Zr at 2.15 to 2.27 Å", "Bader_charge_e": -1.36, "shift_from_the_mean_eV": 0.22}, {"is_this_atom's": true, "share": 0.5, "neighbours": "3 Zr at 2.05 to 2.16 Å", "Bader_charge_e": -1.3, "shift_from_the_mean_eV": -0.22}]}], "structure_in_r²SCAN": {"shape": "One H lies between the sites, with 1 H at 0.74 Å, 3 O at 1.91 to 2.22 Å and 1 Zr at 2.11 Å. One H lies between the sites, with 1 H at 0.74 Å, 2 O at 1.90 to 1.99 Å and 1 Zr at 2.06 Å. Those two atoms are 0.74 Å apart.", "largest_force_eV_per_Å": 0.03, "triplet_above_the_closed_shell_at_this_structure_and_k_point_eV": 4.25, "nearest_and_most_shifted_atoms": {"columns": "atom, x, y and z (Å from the defect's middle), Bader charge (e), and initial-state shift (eV; O 1s and Zr 3d) from its own site in the perfect crystal, or for one of the defect's own atoms from its reference", "rows": ["H1 0.085 0.361 0.023 +0.04 –", "H2 -0.085 -0.361 -0.023 -0.05 –", "O3 -0.031 -1.959 -1.057 -1.30 -0.08", "O4 -1.097 1.705 0.693 -1.30 +0.03", "O5 1.831 1.243 -0.304 -1.35 -0.07", "O6 -0.613 -1.096 1.747 -1.30 -0.04", "Zr7 1.100 -0.298 -1.706 +2.64 +0.05", "O8 -0.613 0.849 -2.022 -1.30 +0.04", "Zr9 0.667 -2.522 0.943 +2.66 +0.07", "O10 2.230 -1.348 -0.044 -1.36 -0.01", "Zr11 -2.270 0.134 1.401 +2.65 +0.09", "Zr12 0.677 2.781 0.953 +2.65 +0.01", "O13 1.317 1.240 2.319 -1.36 +0.02", "O14 -2.893 -1.356 -0.033 -1.36 +0.02", "Zr15 -1.823 2.326 -1.256 +2.66 +0.02", "Zr16 2.917 0.141 1.345 +2.66 -0.01", "Zr17 -1.811 -2.935 -1.274 +2.65 -0.06", "Zr18 3.362 2.317 -1.281 +2.66 -0.10", "O19 1.335 -3.979 2.344 -1.35 +0.06", "O20 -3.826 1.255 2.366 -1.35 +0.06"]}, "primitive_cell_Å": ["5.1534 0.0000 -0.0098", "0.0000 5.2249 0.0000", "-0.8617 0.0000 5.2606"], "supercell_matrix": [[-1, -2, -1], [1, -2, 1], [-2, 1, 1]], "nearest_image_Å": 12.5}, "run_times": ["r²SCAN relaxation in VASP, with core levels and a triplet's single point (146 atoms): 1,141 s on 16 vCPUs (AMD EPYC).", "r²SCAN relaxation of the perfect cell in VASP, with core levels and Bader charges (144 atoms): 405 s on 16 vCPUs (AMD EPYC).", "r²SCAN single point in VASP, and its Bader charges in critic2, 2 runs (144 to 146 atoms): 312 to 411 s each on 16 vCPUs (AMD EPYC).", "r²SCAN single points without a core hole and with each, in VASP, from a semilocal warm-up, 3 runs (144 to 146 atoms): 577 to 662 s each on 16 vCPUs (AMD EPYC).", "HSE06 single point without a core hole, in VASP, from a semilocal warm-up, 2 runs (144 to 146 atoms): 1,185 to 1,351 s each on 16 vCPUs (AMD EPYC).", "HSE06 single point with a core hole, in VASP, from a semilocal warm-up, 5 runs (144 to 146 atoms): 1,014 to 1,797 s each on 16 vCPUs (AMD EPYC, Intel Xeon).", "PBEsol single points without a core hole and with each, in VASP, from a semilocal warm-up, 3 runs (144 to 146 atoms): 239 to 523 s each on 16 vCPUs (AMD EPYC, Intel Xeon).", "PBEsol single point without a core hole, in VASP, from a semilocal warm-up (144 atoms): 140 s on 16 vCPUs (AMD EPYC)."]}